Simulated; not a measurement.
{"formula": "Rb2Se2O7", "space_group": "C2/c", "property": "electric field gradients and quadrupole couplings", "method": {"name": "r²SCAN", "program": "dft", "known_error": "In our tests on 74 crystals, 83 quadrupole couplings of various elements lay typically 10% from the measured ones, and within 25% four times in five, though small ones can be far off."}, "notes": ["The gradients are for atoms at rest. Vzz is the tensor's principal value of largest size. A coupling is the size of eQVzz/h, for the isotope's tabulated quadrupole moment Q (Stone, IAEA, INDC(NDS)-0833, 2021). A site's number counts its element's sites in the structure's order.", "The remaining notes are on the crystal's structure and ground state.", "The gap in r²SCAN is typically 20 to 30% too narrow, by our tests."], "caution": "Some of these results are doubtful; see the notes after them.", "values": {"sites": {"Rb": {"Vzz_1e21_V_per_m2": 2.75, "asymmetry": 0.79, "Vzz_axis": "at 63° to its shortest bond (to O)", "isotope": "87Rb", "quadrupole_coupling_size_MHz": 8.86, "highest_NQR_line_MHz": 4.87}, "Se": {"Vzz_1e21_V_per_m2": 15.2, "asymmetry": 0.1}, "O1": {"Vzz_1e21_V_per_m2": 16.3, "asymmetry": 0.91, "isotope": "17O", "quadrupole_coupling_size_MHz": 10.1, "highest_NQR_line_MHz": 2.71}, "O2": {"Vzz_1e21_V_per_m2": 17.9, "asymmetry": 0.14, "isotope": "17O", "quadrupole_coupling_size_MHz": 11.1, "highest_NQR_line_MHz": 3.3}, "O3": {"Vzz_1e21_V_per_m2": 17.7, "asymmetry": 0.13, "isotope": "17O", "quadrupole_coupling_size_MHz": 11.0, "highest_NQR_line_MHz": 3.28}, "O4": {"Vzz_1e21_V_per_m2": 18.0, "asymmetry": 0.17, "isotope": "17O", "quadrupole_coupling_size_MHz": 11.2, "highest_NQR_line_MHz": 3.33}}}, "structure": {"cell": {"a": 13.161, "b": 7.807, "c": 7.807, "beta": 94.01}, "sites": [["Rb", "8f", 0.1453, 0.1457, 0.3601], ["Se", "8f", 0.1046, 0.3232, 0.8645], ["O", "4e", 0, 0.5656, 0.25], ["O", "8f", 0.0561, 0.2066, 0.0101], ["O", "8f", 0.1574, 0.2062, 0.7239], ["O", "8f", 0.1729, 0.4837, 0.9343]], "relaxed_in": "r²SCAN", "starting_structure": "a calculated one from the Materials Project"}, "ground_state": {"method": "r²SCAN", "program": "dft", "energy_above_hull_meV_per_atom": 0, "magnetic_order": "none"}, "notes_on_the_results": {"notes": ["Where the asymmetry is near 1, Vzz's sign and axis say little.", "The remaining notes are on the crystal's structure and ground state.", "Learned potentials relaxed some other structures of this formula and put them higher, and DFT didn't calculate them, so one may still be lower."]}, "run_times": {"this_property": ["r²SCAN single point with electric field gradients (22 atoms, 5×5×5 k-mesh): 10 s on 16 vCPUs (AMD EPYC)."]}}